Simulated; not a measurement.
{"formula": "CaGa2Br4", "space_group": "C2/m", "property": "refractive index and optical absorption", "method": {"name": "r²SCAN+rVV10 by independent particles, moved to HSE06's gap, without excitons, local fields, phonons or spin–orbit coupling", "program": "dft", "known_error": "In our tests on 54 crystals with direct gaps over 1.2 eV, it missed the refractive index measured below the gap by 3% on average, while Abbe numbers were about a quarter too high, and absorption near the edge was often only half the measured."}, "notes": ["The onsets share the error of HSE06's gap. In our tests on 31 oxides and halides of Zn, Cd, Ga, In, Ge, Sn or Sb, HSE06's gap was nearly always narrower than the measured one, by 0.55 eV on average.", "Coordinates of k are in the reciprocal axes of the conventional cell.", "The remaining notes are on the crystal's structure and ground state.", "The gap of a halide in r²SCAN+rVV10 is typically 25 to 35% too narrow, by our tests."], "caution": "The crystal's structure or ground state is in some doubt; see the notes after the results.", "values": {"refractive_index_at_long_wavelengths": 2.21, "electronic_permittivity": 4.88, "refractive_index_at_589_nm": 2.36, "refractive_index_at_589_nm_by_polarisation": {"along c": 2.23, "along b": 2.25, "perpendicular to the bc plane": 2.57}, "birefringence_at_long_wavelengths": 0.208, "birefringence_at_589_nm": 0.338, "abbe_number": 9.3, "onset_of_direct_absorption_at_1_per_μm_eV": 2.88, "onset_above_band_gap_eV": 0.01, "onset_of_direct_absorption_at_10_per_μm_eV": 3.16, "direct_absorption_at_589_nm_per_μm": 0, "efficiency_of_an_ideal_solar_cell_0.5_μm_thick_by_direct_absorption_percent": 6.0}, "structure": {"cell": {"a": 12.134, "b": 4.252, "c": 9.62, "beta": 123.83}, "sites": [["Ca", "2a", 0, 0, 0], ["Ga", "4i", 0.3506, 0, 0.3991], ["Br", "4i", 0.0912, 0, 0.3532], ["Br", "4i", 0.3094, 0, -0.1051]], "relaxed_in": "r²SCAN+rVV10", "starting_structure": "a calculated one from the Alexandria database"}, "ground_state": {"method": "r²SCAN+rVV10", "program": "dft", "energy_above_hull_meV_per_atom": 103, "magnetic_order": "none"}, "notes_on_the_results": {"notes": ["Every transition is moved up by 0.45 eV, which makes the least direct gap 2.87 eV, as in HSE06. That is also its band gap.", "The transition across r²SCAN+rVV10's least direct gap, at the zone-boundary point k = (1, 0, 0), is allowed: its Kane energy 2|p|²/m is 2.31 eV, as a mean over polarisations.", "Some polarisation reaches 1 per μm at 2.87 eV, and at 3.87 eV all of them do, a spread of 1.00 eV. The first polarisation lies at 20° from a and the last along b, 90° apart.", "Up to 10 eV, the mean ε₂, smoothed by 0.1 eV, has peaks of 3.9 at 4.2 eV and 8.5 at 5.6 eV.", "Sunlight (AM1.5G) offers 2.6 mA/cm² above the band gap of 2.87 eV, of which a film 500 nm thick on a mirror, with no reflection at its front, absorbs 2.5. With only the radiative loss of a perfect absorber with that gap, a film's efficiency would be 6.0%.", "The remaining notes are on the crystal's structure and ground state.", "The crystal's relaxation moved far from the starting structure."]}, "run_times": {"this_property": ["HSE06 single point with band energies (7 atoms, 60 k-points, bands at 2 k-points): 18 s on 16 vCPUs (Intel Xeon).", "r²SCAN+rVV10 single point with independent-particle optics (7 atoms, 108 k-points, 74 bands, k·p interpolation between the k-points): 63 s on 4 vCPUs (Intel Xeon).", "r²SCAN+rVV10 single point with independent-particle optics (7 atoms, 108 k-points, 1 k-point for the optics, 19 empty bands): 30 s on 4 vCPUs (Intel Xeon).", "Together these used 11 vCPU-minutes."]}}